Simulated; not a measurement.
{"material": "amorphous SiO₂/largely crystalline HfO₂ with an oxide layer of 50% Sc and 50% Ta, at 10.9×10¹⁴ cations/cm²", "family": "thinner and thicker dipole layers between amorphous silica and largely crystalline hafnia", "design": {"dopant": "Ta", "codopant": "Sc", "share": 50, "cations": 12}, "added_cations_1e14_per_cm2": {"Sc": 5.44, "Ta": 5.44}, "method": "Learned potentials made this structure. NEP89 quenched the two films, and PET-MAD relaxed them, and then, with every mass set to 25 u, melted the middle of the stack at 5000 K, held it at 3200 K for 4.5 ps, cooled it to 1400 K in 9 ps and then to 100 K, and relaxed it. r²SCAN at 500 eV (PAW, Γ point, dipole correction) then relaxed it for up to 12 steps, towards 0.12 eV/Å. Atoms tagged 0 stayed where the potentials put them, and those tagged 2 moved as one body. The undoped stacks' and crystalline oxides' values were calculated beforehand in the DFT code, with the same PAW files. A threshold shift is the vacuum step of a blank, which is the same stack with a layer of HfO₂, less this stack's. The blank's layer has as many cations as this one. What HSE06 adds to the blank is taken from a blank with eight. No cell was tested for whether bonds still join the silica to the hafnia.", "check_against_measurements": "At this dose the method failed its check. With La, Al and Y, mean shifts from the blank were 0.37 V off, where predicting no shift gives 0.29, though the three came out in the measured order. From the stack with no layer, which wasn't the check's zero, they were 0.20 V off. The measured values were interpolated or scaled from other doses, and the other elements and quantities are unchecked at this one. Measured with Sc alone, in other stacks: −0.05 V for a whole film of its oxide, with fixed charge taken out (Adachi et al., ECS Transactions 11(4), 157, 2007). Measured with Ta alone, in other stacks: about +0.1 V from a cap of unknown dose (Sato et al., VLSI Symposium 2008).", "limits": "There is no silicon channel, gate metal or fixed charge, and the layer was put at the interface by hand. The potentials have no explicit long-range electrostatics. PET-MAD's energies favour large dipoles more than r²SCAN's do, so it probably exaggerates differences between layers. The slab's free faces can set its gap. The melt's height is fixed by an assumed volume for each oxide, which the added thickness mostly repeats.", "note": "This is one small glass. Its step scatters from glass to glass by 0.6 to 1.2 V, depending on the layer, so only the mean of many is a prediction. A state's shares are as the DFT code divides it among the atoms, and another division would give other shares.", "zero_of_the_shifts": "The blank only adds HfO₂ to HfO₂, which should shift nothing, yet its vacuum step lies 0.41 ± 0.05 V from that of the stack with no layer, for an unknown cause. So the zero of these shifts is unsure by about that much, and those from the blank were mostly more negative than the measured ones. This layer's mean shift is negative from the blank and positive from the stack with no layer, so the calculation doesn't show which way it moves a threshold.", "threshold_shift_of_all_cells_V": {"mean": -0.111, "standard_error": 0.075, "cells": 128, "mean_from_the_stack_with_no_layer": 0.299}, "r2SCAN": {"vacuum_step_hafnia_less_silica_eV": -2.24, "slab_gap_eV": 3.805, "highest_filled_state_shares": {"O": 0.96, "Si": 0.03, "Hf": 0.01, "Ta": 0.0, "Sc": 0.0}, "lowest_empty_state_shares": {"O": 0.35, "Si": 0.0, "Hf": 0.08, "Ta": 0.51, "Sc": 0.06}, "threshold_shift_V": 0.363, "largest_force_left_eV_per_angstrom": 0.05, "dopants": {"Sc": {"effective_coordination_number": 4.85, "oxygen_bond_angstrom": 2.088, "share_of_its_oxygens_on_Si": 0.12, "share_of_its_oxygens_on_Hf": 0.5}, "Ta": {"effective_coordination_number": 5.11, "oxygen_bond_angstrom": 1.948, "share_of_its_oxygens_on_Si": 0.11, "share_of_its_oxygens_on_Hf": 0.52}}, "Si_O_Si_bridges": 44, "oxygens_on_one_Si": 8, "O_O_bonds": 0}, "structure_from_the_learned_potentials": {"cell_angstrom": [10.5, 10.5, 31.0], "elements": "O O O O O O Si O O O O Si O Si O O O O O O Si Si O O O Si O O Si Si O O Si O O O Si Si O O O Si O Si O Si O O O O O Si Si Si O O Si Si O Si O Si O Si O O O Si O O O Si O O O Hf O O O Hf Hf Hf O O O Hf Hf O O O O O O O O O O O Hf O O Hf O Hf O Hf O O Hf Hf O O Hf O O Hf Hf Hf O O O O O Hf Hf Hf O O O O O O Hf O O O Hf Hf O O Hf Hf O O O Ta O Sc Sc O Ta O Ta O O Ta O O O O O O Sc O O O Sc O Sc O O O Sc Ta O Ta O O O O", "tags": "100011010110110101000100011010111101001101001011100110001101101100100010121122221211212212122221111112212112212121122112222121111212211211122212111111111111111111111111111111111111", "positions_angstrom": [[10.284, 5.461, 12.919], [0.661, 9.747, 8.375], [6.392, 0.08, 6.11], [7.056, 6.276, 8.0], [9.336, 1.611, 11.997], [6.618, 4.325, 9.884], [3.548, 4.322, 8.622], [3.048, 0.094, 13.26], [1.014, 5.761, 5.752], [1.664, 9.507, 11.026], [3.514, 1.303, 18.15], [2.032, 4.522, 6.051], [4.7, 6.345, 11.981], [7.461, 8.959, 9.89], [0.21, 8.219, 6.257], [8.882, 2.237, 9.684], [8.786, 9.761, 7.1], [3.592, 5.42, 9.78], [6.623, 9.384, 8.524], [3.448, 2.837, 9.269], [7.683, 5.137, 8.931], [5.351, 7.836, 11.976], [4.848, 4.446, 7.653], [6.923, 8.059, 6.175], [3.56, 4.6, 5.399], [9.842, 6.81, 9.592], [4.639, 3.802, 11.581], [0.083, 6.417, 8.164], [1.514, 10.386, 9.667], [8.781, 2.547, 8.124], [8.934, 8.198, 9.615], [2.289, 5.082, 12.005], [2.561, 9.227, 12.379], [4.023, 8.76, 11.836], [0.452, 0.403, 5.997], [0.256, 3.721, 10.982], [10.4, 6.648, 6.554], [6.131, 1.59, 6.678], [0.51, 6.486, 10.674], [8.243, 5.245, 14.636], [1.228, 3.154, 5.602], [0.707, 5.166, 11.629], [7.602, 1.926, 7.237], [0.953, 1.858, 6.563], [0.714, 10.014, 15.998], [5.069, 4.354, 6.046], [8.713, 5.73, 9.998], [6.41, 8.051, 10.739], [6.736, 2.158, 11.469], [2.431, 1.623, 7.173], [10.278, 2.245, 7.617], [10.141, 2.238, 10.733], [7.819, 0.978, 11.806], [3.51, 1.493, 8.365], [5.62, 2.829, 5.726], [5.017, 1.381, 7.831], [6.848, 4.568, 14.161], [6.253, 3.694, 11.349], [8.871, 6.285, 6.067], [3.78, 5.173, 11.379], [0.799, 1.269, 10.147], [7.275, 6.494, 6.408], [6.887, 4.602, 12.544], [9.849, 4.989, 14.402], [2.263, 4.556, 7.663], [8.531, 4.134, 7.993], [7.822, 10.345, 10.631], [10.399, 9.663, 6.93], [6.222, 5.468, 5.654], [3.064, 0.186, 9.174], [1.739, 8.347, 13.442], [7.186, 9.444, 6.989], [5.745, 2.893, 17.045], [4.081, 10.284, 25.588], [2.327, 6.701, 19.457], [9.509, 7.704, 21.398], [9.317, 2.637, 23.587], [7.577, 7.844, 25.543], [7.583, 10.286, 25.591], [5.828, 3.885, 25.171], [5.98, 2.755, 21.437], [7.58, 1.226, 24.066], [9.264, 6.516, 19.846], [6.055, 9.766, 20.715], [4.078, 2.591, 25.538], [4.515, 3.047, 18.559], [4.083, 6.471, 24.065], [9.33, 0.107, 23.777], [6.038, 7.012, 19.809], [4.077, 5.034, 25.596], [2.262, 0.86, 20.379], [2.323, 2.631, 23.586], [0.583, 5.031, 25.601], [9.325, 7.885, 23.585], [5.832, 0.108, 23.774], [7.552, 6.905, 21.855], [4.161, 1.825, 21.956], [3.095, 3.601, 20.036], [2.236, 2.502, 21.48], [7.562, 1.517, 21.744], [0.753, 2.148, 17.586], [5.833, 9.136, 25.163], [5.826, 2.634, 23.583], [2.349, 7.46, 21.353], [7.578, 5.036, 25.6], [9.33, 2.995, 21.445], [5.794, 4.106, 19.888], [0.573, 2.589, 25.541], [9.327, 3.886, 25.175], [5.587, 7.97, 21.47], [5.832, 5.355, 23.781], [0.424, 1.44, 21.983], [7.58, 6.474, 24.071], [4.109, 6.58, 21.972], [2.293, 9.573, 18.659], [2.334, 9.133, 25.164], [0.584, 6.468, 24.068], [4.127, 10.439, 19.695], [10.461, 10.476, 18.359], [2.339, 7.88, 23.579], [7.573, 2.592, 25.544], [4.087, 7.842, 25.536], [9.331, 5.359, 23.788], [0.39, 0.037, 20.337], [4.08, 1.222, 24.063], [7.585, 0.224, 19.812], [0.602, 6.508, 21.991], [5.603, 1.524, 19.734], [7.857, 1.421, 18.098], [0.588, 7.839, 25.535], [3.718, 8.949, 21.07], [2.332, 5.353, 23.778], [9.331, 9.137, 25.168], [0.832, 8.827, 21.177], [7.958, 0.24, 15.829], [0.581, 10.28, 25.594], [7.44, 5.528, 20.065], [7.442, 9.214, 14.416], [0.269, 4.52, 17.849], [2.328, 0.105, 23.775], [0.579, 1.221, 24.068], [2.329, 3.884, 25.171], [0.647, 3.8, 20.887], [5.833, 7.883, 23.579], [4.85, 9.04, 18.39], [3.894, 5.486, 15.939], [9.238, 8.569, 14.872], [9.316, 9.512, 16.911], [0.704, 7.945, 15.108], [8.992, 9.605, 20.789], [9.41, 2.689, 18.178], [6.629, 8.311, 16.09], [7.05, 1.918, 16.097], [2.457, 1.711, 15.741], [6.174, 8.106, 13.33], [6.358, 7.779, 17.819], [10.5, 6.007, 15.502], [7.431, 0.216, 13.146], [9.434, 1.59, 19.963], [4.779, 6.654, 17.399], [6.943, 2.982, 14.554], [7.638, 4.14, 21.692], [3.177, 7.939, 17.756], [8.716, 3.913, 19.426], [5.544, 5.232, 14.921], [3.247, 4.386, 17.486], [9.567, 6.158, 17.46], [8.577, 3.157, 16.598], [1.373, 3.576, 16.047], [10.465, 3.543, 14.736], [10.374, 7.86, 17.271], [3.22, 9.685, 16.226], [1.684, 4.814, 19.273], [3.644, 0.483, 14.999], [2.674, 6.956, 16.004], [1.688, 0.388, 17.335], [5.438, 0.84, 15.253], [7.666, 9.186, 18.43], [7.546, 6.221, 17.926], [2.786, 4.45, 14.922]]}, "structure_after_r2SCAN": {"cell_angstrom": [10.5, 10.5, 31.0], "elements": "O O O O O O Si O O O O Si O Si O O O O O O Si Si O O O Si O O Si Si O O Si O O O Si Si O O O Si O Si O Si O O O O O Si Si Si O O Si Si O Si O Si O Si O O O Si O O O Si O O O Hf O O O Hf Hf Hf O O O Hf Hf O O O O O O O O O O O Hf O O Hf O Hf O Hf O O Hf Hf O O Hf O O Hf Hf Hf O O O O O Hf Hf Hf O O O O O O Hf O O O Hf Hf O O Hf Hf O O O Ta O Sc Sc O Ta O Ta O O Ta O O O O O O Sc O O O Sc O Sc O O O Sc Ta O Ta O O O O", "tags": "100011010110110101000100011010111101001101001011100110001101101100100010121122221211212212122221111112212112212121122112222121111212211211122212111111111111111111111111111111111111", "positions_angstrom": [[10.36, 5.434, 12.888], [0.661, 9.747, 8.375], [6.392, 0.08, 6.11], [7.056, 6.276, 8.0], [9.373, 1.623, 11.983], [6.622, 4.299, 9.86], [3.548, 4.322, 8.622], [3.157, -0.059, 13.175], [1.014, 5.761, 5.752], [1.652, 9.469, 10.991], [3.684, 1.166, 18.031], [2.032, 4.522, 6.051], [4.796, 6.283, 11.989], [7.496, 8.948, 9.865], [0.21, 8.219, 6.257], [8.895, 2.243, 9.685], [8.786, 9.761, 7.1], [3.634, 5.412, 9.786], [6.623, 9.384, 8.524], [3.448, 2.837, 9.269], [7.683, 5.137, 8.931], [5.386, 7.798, 11.926], [4.848, 4.446, 7.653], [6.923, 8.059, 6.175], [3.56, 4.6, 5.399], [9.853, 6.797, 9.587], [4.681, 3.759, 11.585], [0.083, 6.417, 8.164], [1.519, 10.376, 9.65], [8.781, 2.547, 8.124], [8.96, 8.188, 9.585], [2.343, 5.07, 11.991], [2.613, 9.123, 12.273], [4.032, 8.648, 11.647], [0.452, 0.403, 5.997], [0.309, 3.718, 10.938], [10.4, 6.648, 6.554], [6.131, 1.59, 6.678], [0.535, 6.477, 10.656], [8.366, 5.11, 14.601], [1.228, 3.154, 5.602], [0.77, 5.152, 11.586], [7.602, 1.926, 7.237], [0.953, 1.858, 6.563], [0.875, 9.831, 15.89], [5.069, 4.354, 6.046], [8.716, 5.728, 10.0], [6.489, 8.014, 10.736], [6.752, 2.101, 11.441], [2.431, 1.623, 7.173], [10.278, 2.245, 7.617], [10.171, 2.241, 10.711], [7.875, 0.958, 11.765], [3.51, 1.493, 8.365], [5.62, 2.829, 5.726], [5.017, 1.381, 7.831], [6.978, 4.446, 14.096], [6.288, 3.643, 11.315], [8.871, 6.285, 6.067], [3.841, 5.142, 11.377], [0.818, 1.261, 10.137], [7.275, 6.494, 6.408], [6.99, 4.53, 12.488], [9.963, 4.853, 14.337], [2.263, 4.556, 7.663], [8.531, 4.134, 7.993], [7.889, 10.332, 10.588], [10.399, 9.663, 6.93], [6.222, 5.468, 5.654], [3.064, 0.186, 9.174], [1.84, 8.196, 13.333], [7.186, 9.444, 6.989], [5.922, 2.799, 16.936], [4.277, 10.186, 25.475], [2.518, 6.566, 19.344], [9.701, 7.584, 21.282], [9.513, 2.539, 23.474], [7.773, 7.746, 25.43], [7.779, 10.188, 25.478], [6.024, 3.787, 25.058], [6.172, 2.625, 21.317], [7.776, 1.128, 23.953], [9.442, 6.394, 19.74], [6.234, 9.653, 20.606], [4.274, 2.493, 25.425], [4.693, 2.895, 18.449], [4.279, 6.373, 23.952], [9.526, 0.009, 23.664], [6.214, 6.886, 19.72], [4.273, 4.936, 25.483], [2.451, 0.731, 20.268], [2.519, 2.533, 23.473], [0.779, 4.933, 25.488], [9.521, 7.787, 23.472], [6.028, 0.01, 23.661], [7.742, 6.784, 21.757], [4.354, 1.698, 21.855], [3.299, 3.465, 19.936], [2.431, 2.37, 21.362], [7.765, 1.402, 21.621], [0.871, 1.964, 17.425], [6.028, 9.038, 25.05], [6.022, 2.536, 23.47], [2.537, 7.334, 21.224], [7.774, 4.938, 25.487], [9.525, 2.87, 21.316], [5.983, 3.979, 19.785], [0.769, 2.491, 25.428], [9.523, 3.788, 25.062], [5.769, 7.861, 21.361], [6.028, 5.257, 23.668], [0.61, 1.321, 21.871], [7.776, 6.376, 23.958], [4.296, 6.469, 21.867], [2.474, 9.425, 18.545], [2.53, 9.035, 25.051], [0.78, 6.37, 23.955], [4.308, 10.303, 19.566], [10.65, 10.282, 18.267], [2.535, 7.782, 23.466], [7.768, 2.494, 25.431], [4.283, 7.744, 25.423], [9.527, 5.261, 23.676], [0.58, -0.093, 20.232], [4.276, 1.124, 23.95], [7.774, 0.084, 19.695], [0.796, 6.388, 21.88], [5.768, 1.404, 19.617], [8.026, 1.293, 17.99], [0.784, 7.741, 25.422], [3.9, 8.822, 20.949], [2.527, 5.255, 23.665], [9.527, 9.039, 25.056], [1.02, 8.695, 21.06], [8.117, 0.104, 15.744], [0.777, 10.182, 25.481], [7.61, 5.397, 19.991], [7.574, 9.128, 14.324], [0.436, 4.337, 17.761], [2.524, 0.007, 23.662], [0.775, 1.123, 23.955], [2.525, 3.786, 25.058], [0.845, 3.665, 20.758], [6.028, 7.785, 23.466], [5.031, 8.895, 18.28], [4.022, 5.336, 15.849], [9.373, 8.438, 14.716], [9.46, 9.365, 16.82], [0.796, 7.782, 14.98], [9.183, 9.489, 20.695], [9.576, 2.579, 18.064], [6.867, 8.17, 16.018], [7.202, 1.792, 15.987], [2.605, 1.541, 15.629], [6.121, 8.163, 13.31], [6.53, 7.626, 17.728], [10.652, 5.818, 15.456], [7.536, 0.159, 13.098], [9.644, 1.462, 19.827], [4.952, 6.515, 17.281], [7.084, 2.85, 14.448], [7.83, 4.014, 21.606], [3.35, 7.796, 17.646], [8.888, 3.791, 19.341], [5.679, 5.1, 14.852], [3.392, 4.242, 17.4], [9.71, 5.986, 17.388], [8.732, 3.035, 16.488], [1.505, 3.395, 15.901], [10.589, 3.395, 14.593], [10.467, 7.7, 17.145], [3.39, 9.537, 16.12], [1.895, 4.664, 19.135], [3.808, 0.329, 14.888], [2.808, 6.802, 15.926], [1.844, 0.219, 17.207], [5.598, 0.705, 15.2], [7.846, 9.039, 18.35], [7.702, 6.06, 17.851], [2.941, 4.28, 14.827]]}, "run_times": ["melt and quench of 2 cells with the learned potential PET-MAD, 64 runs (180 atoms): 2,666 to 7,675 s each on 4 vCPUs (AMD EPYC, Intel Xeon).", "r²SCAN relaxation, 128 runs (180 atoms): 144 to 955 s each on 16 vCPUs (AMD EPYC, Intel Xeon).", "HSE06 single point, 4 runs (180 atoms): 532 to 933 s each on 16 vCPUs (AMD EPYC)."]}